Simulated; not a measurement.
{"formula": "CuMn2(AsO4)2", "space_group": "P-1", "property": "electric field gradients and quadrupole couplings", "method": {"name": "r²SCAN+U (U = 3 eV on Cu and 1.7 eV on Mn)", "program": "dft", "known_error": "In our tests on 74 crystals, none a known magnet or with a U, 83 quadrupole couplings lay typically 10% from the measured ones, but small ones can be far off, and in four salts with nearly degenerate d orbitals Fe's Mössbauer splittings were mostly 1.6 to 3 times too large."}, "notes": ["The gradients are for atoms at rest. Vzz is the tensor's principal value of largest size. A coupling is the size of eQVzz/h, for the isotope's tabulated quadrupole moment Q (Stone, IAEA, INDC(NDS)-0833, 2021). A site's number counts its element's sites in the structure's order.", "The gradients are those of the magnetic state, whose order, uneven filling of the orbitals or slight distortion can give a site a gradient or an asymmetry that the structure's symmetry forbids. Where it makes a site's atoms differ, the largest is given. An NQR line leaves out the hyperfine field of that order, which would split it.", "The remaining notes are on the crystal's structure and ground state.", "In our tests on ten oxides and oxychlorides of divalent Cu, the gap in r²SCAN with a U missed measured ones by 0.4 eV on average, and was from 1.0 too narrow to 0.4 too wide.", "r²SCAN+U can choose the wrong magnetic order, or give one to a crystal that really has none.", "Where Cu is beyond divalent, the gap and the moments can be false: r²SCAN with a U gave both to LaCuO₃, whose films are paramagnetic metals (Wang et al., arXiv:2504.07369, 2025)."], "caution": "Some of these results are doubtful; see the notes after them.", "values": {"sites": {"Cu": {"Vzz_1e21_V_per_m2": -9.61, "asymmetry": 0.09, "Vzz_axis": "at 84° to its shortest bond (to O)", "isotope": "63Cu", "quadrupole_coupling_size_MHz": 51.1, "highest_NQR_line_MHz": 25.6}, "Mn": {"Vzz_1e21_V_per_m2": 3.57, "asymmetry": 0.31, "isotope": "55Mn", "quadrupole_coupling_size_MHz": 28.5, "highest_NQR_line_MHz": 8.4}, "As": {"Vzz_1e21_V_per_m2": -4.69, "asymmetry": 0.42, "isotope": "75As", "quadrupole_coupling_size_MHz": 35.3, "highest_NQR_line_MHz": 18.2}, "O1": {"Vzz_1e21_V_per_m2": 12.9, "asymmetry": 0.31, "isotope": "17O", "quadrupole_coupling_size_MHz": 8.01, "highest_NQR_line_MHz": 2.36}, "O2": {"Vzz_1e21_V_per_m2": 12.1, "asymmetry": 0.87, "isotope": "17O", "quadrupole_coupling_size_MHz": 7.5, "highest_NQR_line_MHz": 2.03}, "O3": {"Vzz_1e21_V_per_m2": 11.8, "asymmetry": 0.71, "isotope": "17O", "quadrupole_coupling_size_MHz": 7.31, "highest_NQR_line_MHz": 2.03}, "O4": {"Vzz_1e21_V_per_m2": 12.9, "asymmetry": 0.27, "isotope": "17O", "quadrupole_coupling_size_MHz": 8.01, "highest_NQR_line_MHz": 2.37}}}, "structure": {"cell": {"a": 5.065, "b": 5.497, "c": 6.805, "alpha": 69.7, "beta": 86.51, "gamma": 69.07}, "sites": [["Cu", "1a", 0, 0, 0], ["Mn", "2i", 0.2721, 0.2431, 0.3106], ["As", "2i", 0.3706, 0.3483, 0.7782], ["O", "2i", 0.1569, 0.6762, 0.6589], ["O", "2i", 0.2331, 0.2071, 0.0075], ["O", "2i", 0.3067, 0.6474, 0.1643], ["O", "2i", 0.3997, 0.1522, 0.6283]], "relaxed_in": "r²SCAN+U (U = 3 eV on Cu and 1.7 eV on Mn)", "starting_structure": "a calculated one from the Open Quantum Materials Database"}, "ground_state": {"method": "r²SCAN+U", "program": "dft", "energy_above_hull_meV_per_atom": 0, "magnetic_order": "antiferromagnetic"}, "notes_on_the_results": {"notes": ["By Löwdin's projections, Cu's d orbitals hold 9.28 electrons, and dxy + dx²−y² − (dxz + dyz)/2 − dz² is −0.62, with z along the axis of Vzz. These counts move charge from anions to cations, so they compare only between sites with like neighbours, and to about 0.03 electron. A positive imbalance makes Vzz more positive, but uneven p orbitals, which aren't counted, often outweigh it.", "Where the asymmetry is near 1, Vzz's sign and axis say little.", "The remaining notes are on the crystal's structure and ground state.", "The electrons with a U may settle in several states, and this is the lowest that a search found in this cell."]}, "run_times": {"this_property": ["r²SCAN+U single point with electric field gradients (26 atoms, 140 k-points, spin-polarised): 61 s on 16 vCPUs (AMD EPYC).", "r²SCAN+U single point (26 atoms, 140 k-points, spin-polarised): 97 s on 16 vCPUs (AMD EPYC).", "Together these used 42 vCPU-minutes."]}}